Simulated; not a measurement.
{"material": "amorphous ScTaO₄ on Si", "family": "amorphous insulators on silicon, germanium and other cubic channels", "design": {"channel": "Si", "host": "Sc", "guest": "Ta", "share": 0.5, "nitrogen": 0}, "what": "one periodic stack of amorphous ScTaO₄ and Si(001), with two interfaces", "formula": "Sc19Ta19O92Si88", "method": "A stack is periodic, with two abrupt interfaces on Si(001), and has no native oxide, interlayer, hydrogen or fixed charge. The insulator has just enough extra anions to take the electrons of the faces' cut bonds. The insulator was melted and quenched between the faces by the learned potential PET-MAD, with every mass set to 25 u, under restraints that keep the channel whole, its back bonds free of anions, the anions apart and the film unpolarised. Then r²SCAN relaxed it for up to about eight steps at one k-point, with the channel's inner planes held, and lined up the two sides by the potentials at their atoms. The insulator's edges are medians over 6 cells of the glass alone, which PET-MAD quenched and r²SCAN relaxed. They are from PBE0 with 1/ε∞ of exact exchange, in one snapshot of PET-MAD's zero-point and 300 K vibrations. The channel's edges are HSE06's at r²SCAN's lattice, with the valence edge raised as spin–orbit coupling raises r²SCAN's. The code is our DFT code, but for the channel's lattice and spin–orbit shift and the glass's ε∞, which are VASP's.", "check_against_measurements": {"summary": "This method failed its check, against internal photoemission from one group on 12 channels and photoemission from seven groups on silicon. Between channels, a change in the insulator's conduction edge over the channel's valence edge was 0.68 eV off (root mean square), where 0.5 was allowed and predicting no change gives 0.70. A change of insulator was 0.69 eV off for electrons, against 0.64, and 0.87 for holes, against 0.92. Without silica, both were about twice as far off as predicting no change. Against internal photoemission, the conduction edges of insulators other than silica lay 0.5 eV too low on silicon, on average, and 0.5 eV too high on germanium. Barriers for holes were 0.7 eV too high on average, and Al₂O₃'s and HfO₂'s on silicon 0.9 to 2.3 eV too high. Nine of the alloy channels weren't compared, SiGe among them. The channel's gap, which the barrier for electrons subtracts, is unchecked, as are the density, the permittivity and the bonds.", "properties": {}}, "caveats": ["The potential feels no long-range field, and it sets where the ions near the interface end up, and so the interface's dipole. Melting eight pairs again in r²SCAN moved their mean barriers by up to 0.7 eV, and the standard errors leave that out.", "A stack has a gap if r²SCAN gives it over 0.3 eV at its one k-point. The others are averaged in, and the mean is unsound if they are the majority.", "By our own rule, a cell is partly crystallised if its cations' strongest Bragg peak is over half a perfect crystal's. Glassy ones have 0.15 to 0.4 of it, and some lie between.", "The hybrid's gaps of these glasses can miss those of real films by about 2 eV either way. Silica's is 9.9 eV against a measured 8.9 (Afanas'ev and Stesmans, 2000)."], "against_photoemission": "This very pair wasn't compared. In the check's LaScO₃ on Si, the insulator's conduction edge over the channel's valence edge is 0.18 eV below one group's measured value, and the barrier for holes is within 0.1 eV of what follows from that group's gap of the insulator. In the check's Sc₂O₃ on Si, the insulator's conduction edge over the channel's valence edge is 0.33 eV below one group's measured value, and the barrier for holes is 0.51 eV above what follows from that group's gap of the insulator. In the check's Ta₂O₅ on Si, the barrier for holes is 0.53 eV above one group's measured value. This design may miss by another amount.", "this_stack": {"electron_barrier_ev": 1.044, "hole_barrier_ev": 3.587, "r2scan_gap_at_one_k_point_ev": 1.199}, "mean_of_all_stacks": {"electron_barrier_ev": 0.78, "hole_barrier_ev": 3.846, "percent_with_a_gap": 80.0}, "partly_crystallised": false, "strongest_bragg_peak_of_the_cations": 0.262, "mean_atom_of_the_channel_faces": {"bonds_to_insulator_anions": 2.062, "bonds_to_insulator_cations": 0.0, "bonds_along_the_face": 0.0, "share_with_under_four_bonds": 0.0}, "largest_force_left_ev_angstrom": 0.409, "quench_ps": 13.8, "structure_from_learned_potential": {"lattice_angstrom": [[10.88, 0.0, 0.0], [0.0, 10.88, 0.0], [0.0, 0.0, 31.945]], "sites_fractional": [["Si", 0.9715, 0.9823, 0.4283], ["Si", 0.2599, 0.2845, 0.4269], ["Si", 0.0148, 0.5348, 0.431], ["Si", 0.2168, 0.7488, 0.4346], ["Si", 0.5069, 0.0252, 0.4306], ["Si", 0.7135, 0.2263, 0.421], ["Si", 0.4732, 0.48, 0.4262], ["Si", 0.7596, 0.7855, 0.4235], ["Si", 0.1186, 0.39, 0.3851], ["Si", 0.3652, 0.1307, 0.3866], ["Si", 0.1167, 0.878, 0.3855], ["Si", 0.3659, 0.6358, 0.3892], ["Si", 0.6129, 0.3754, 0.3814], ["Si", 0.8696, 0.1242, 0.3836], ["Si", 0.6135, 0.8872, 0.3835], ["Si", 0.869, 0.6306, 0.3861], ["Si", 0.9993, 0.253, 0.3427], ["Si", 0.2473, 0.9999, 0.3428], ["Si", 0.9979, 0.7496, 0.3415], ["Si", 0.2505, 0.5067, 0.3422], ["Si", 0.4925, 0.2459, 0.3402], ["Si", 0.7479, 0.0005, 0.34], ["Si", 0.4959, 0.7497, 0.3429], ["Si", 0.7487, 0.5004, 0.3422], ["Si", 0.125, 0.125, 0.298], ["Si", 0.375, 0.375, 0.298], ["Si", 0.125, 0.625, 0.298], ["Si", 0.375, 0.875, 0.298], ["Si", 0.625, 0.125, 0.298], ["Si", 0.875, 0.375, 0.298], ["Si", 0.625, 0.625, 0.298], ["Si", 0.875, 0.875, 0.298], ["Si", 0.0, 0.0, 0.2554], ["Si", 0.25, 0.25, 0.2554], ["Si", 0.0, 0.5, 0.2554], ["Si", 0.25, 0.75, 0.2554], ["Si", 0.5, 0.0, 0.2554], ["Si", 0.75, 0.25, 0.2554], ["Si", 0.5, 0.5, 0.2554], ["Si", 0.75, 0.75, 0.2554], ["Si", 0.125, 0.375, 0.2129], ["Si", 0.375, 0.125, 0.2129], ["Si", 0.125, 0.875, 0.2129], ["Si", 0.375, 0.625, 0.2129], ["Si", 0.625, 0.375, 0.2129], ["Si", 0.875, 0.125, 0.2129], ["Si", 0.625, 0.875, 0.2129], ["Si", 0.875, 0.625, 0.2129], ["Si", 0.0, 0.25, 0.1703], ["Si", 0.25, 0.0, 0.1703], ["Si", 0.0, 0.75, 0.1703], ["Si", 0.25, 0.5, 0.1703], ["Si", 0.5, 0.25, 0.1703], ["Si", 0.75, 0.0, 0.1703], ["Si", 0.5, 0.75, 0.1703], ["Si", 0.75, 0.5, 0.1703], ["Si", 0.125, 0.125, 0.1277], ["Si", 0.375, 0.375, 0.1277], ["Si", 0.125, 0.625, 0.1277], ["Si", 0.375, 0.875, 0.1277], ["Si", 0.625, 0.125, 0.1277], ["Si", 0.875, 0.375, 0.1277], ["Si", 0.625, 0.625, 0.1277], ["Si", 0.875, 0.875, 0.1277], ["Si", 0.0069, 0.9931, 0.084], ["Si", 0.2513, 0.2491, 0.0847], ["Si", 0.0016, 0.4993, 0.0846], ["Si", 0.2534, 0.7515, 0.084], ["Si", 0.5034, 0.9959, 0.0871], ["Si", 0.7495, 0.2498, 0.0852], ["Si", 0.5018, 0.499, 0.0829], ["Si", 0.7544, 0.7445, 0.0841], ["Si", 0.1319, 0.3772, 0.0418], ["Si", 0.38, 0.12, 0.0451], ["Si", 0.1373, 0.8764, 0.0376], ["Si", 0.3795, 0.6298, 0.0402], ["Si", 0.633, 0.3779, 0.0399], ["Si", 0.8762, 0.1178, 0.0453], ["Si", 0.6276, 0.8729, 0.0446], ["Si", 0.8739, 0.6151, 0.0395], ["Si", 0.984, 0.2595, 0.006], ["Si", 0.2918, 0.9883, 0.9949], ["Si", 0.0269, 0.7217, 0.0009], ["Si", 0.2466, 0.5147, 0.9971], ["Si", 0.527, 0.2193, 0.0044], ["Si", 0.736, 0.0117, 0.002], ["Si", 0.4933, 0.7724, 0.9978], ["Si", 0.7796, 0.4656, 0.9881], ["O", 0.9628, 0.2268, 0.7103], ["O", 0.8648, 0.3921, 0.7743], ["Sc", 0.832, 0.5674, 0.7484], ["Ta", 0.2943, 0.6523, 0.6898], ["O", 0.5487, 0.8216, 0.6306], ["O", 0.0892, 0.0509, 0.6059], ["Sc", 0.1929, 0.8746, 0.6325], ["O", 0.5353, 0.53, 0.471], ["O", 0.3338, 0.5712, 0.7453], ["O", 0.1034, 0.6646, 0.8938], ["O", 0.4393, 0.2629, 0.7139], ["O", 0.7037, 0.407, 0.5365], ["Sc", 0.0429, 0.8394, 0.904], ["Ta", 0.1147, 0.1906, 0.9131], ["O", 0.8596, 0.6403, 0.806], ["O", 0.5017, 0.2638, 0.8806], ["O", 0.4721, 0.9698, 0.5625], ["O", 0.1473, 0.2944, 0.5636], ["Ta", 0.5827, 0.6644, 0.5043], ["O", 0.0569, 0.1837, 0.9693], ["Ta", 0.7322, 0.5228, 0.8943], ["O", 0.7496, 0.6929, 0.8836], ["O", 0.4862, 0.0303, 0.6855], ["O", 0.6666, 0.5932, 0.727], ["Ta", 0.8288, 0.2316, 0.7503], ["O", 0.8599, 0.8885, 0.7808], ["Ta", 0.4575, 0.4145, 0.6278], ["O", 0.1607, 0.5706, 0.5514], ["O", 0.2611, 0.8208, 0.6967], ["O", 0.6761, 0.9054, 0.8573], ["Ta", 0.7301, 0.2162, 0.6386], ["O", 0.8996, 0.9926, 0.6762], ["Sc", 0.8991, 0.3453, 0.8346], ["Ta", 0.0254, 0.5363, 0.9208], ["O", 0.1878, 0.2449, 0.4682], ["O", 0.6379, 0.7528, 0.7994], ["O", 0.6163, 0.126, 0.4406], ["O", 0.709, 0.2484, 0.6951], ["Ta", 0.0282, 0.1086, 0.6581], ["O", 0.2949, 0.683, 0.631], ["O", 0.8575, 0.55, 0.9466], ["Ta", 0.8246, 0.9058, 0.7214], ["O", 0.9241, 0.4895, 0.7008], ["O", 0.4958, 0.4631, 0.7843], ["O", 0.7319, 0.3813, 0.8544], ["O", 0.1169, 0.5977, 0.9798], ["Sc", 0.4098, 0.8926, 0.7284], ["Ta", 0.3417, 0.9214, 0.5218], ["O", 0.6669, 0.4525, 0.9487], ["O", 0.1023, 0.3872, 0.9227], ["O", 0.8792, 0.3508, 0.9851], ["O", 0.372, 0.2684, 0.7962], ["O", 0.4122, 0.8022, 0.7825], ["O", 0.6837, 0.7479, 0.4671], ["O", 0.6744, 0.6469, 0.5511], ["O", 0.5791, 0.5481, 0.6324], ["O", 0.8985, 0.17, 0.8004], ["Sc", 0.5651, 0.3425, 0.8248], ["O", 0.1329, 0.5883, 0.6961], ["O", 0.2565, 0.8226, 0.4772], ["O", 0.5289, 0.0005, 0.9202], ["O", 0.6569, 0.2539, 0.777], ["Ta", 0.9662, 0.6395, 0.6649], ["O", 0.2565, 0.837, 0.5672], ["O", 0.2674, 0.2196, 0.8904], ["O", 0.4402, 0.7358, 0.5253], ["O", 0.9331, 0.2409, 0.5244], ["Ta", 0.3655, 0.3951, 0.7451], ["Ta", 0.5058, 0.9768, 0.621], ["O", 0.335, 0.4742, 0.9586], ["O", 0.8669, 0.8778, 0.44], ["O", 0.4648, 0.2426, 0.9575], ["Ta", 0.8451, 0.3738, 0.5068], ["O", 0.8139, 0.6245, 0.636], ["O", 0.7718, 0.9493, 0.9579], ["O", 0.382, 0.8706, 0.987], ["O", 0.7558, 0.0651, 0.7391], ["O", 0.5023, 0.0284, 0.7767], ["O", 0.9105, 0.4736, 0.5606], ["O", 0.2521, 0.0669, 0.534], ["O", 0.6588, 0.0693, 0.6212], ["O", 0.5675, 0.7405, 0.9555], ["O", 0.394, 0.2471, 0.625], ["O", 0.5617, 0.513, 0.8807], ["O", 0.0264, 0.0329, 0.4713], ["Sc", 0.0936, 0.1563, 0.5086], ["O", 0.931, 0.8765, 0.8577], ["Sc", 0.9956, 0.0498, 0.8374], ["O", 0.1185, 0.6372, 0.4456], ["O", 0.9823, 0.7835, 0.9576], ["Sc", 0.2438, 0.1624, 0.5934], ["Sc", 0.6604, 0.8636, 0.9194], ["O", 0.2017, 0.354, 0.7391], ["Ta", 0.0735, 0.4476, 0.5759], ["O", 0.1603, 0.0773, 0.8135], ["Sc", 0.0783, 0.3885, 0.6931], ["Sc", 0.311, 0.6573, 0.5696], ["Ta", 0.3231, 0.1031, 0.7988], ["Sc", 0.5747, 0.1411, 0.7326], ["O", 0.3277, 0.0149, 0.6285], ["O", 0.3857, 0.4824, 0.5826], ["O", 0.3714, 0.3788, 0.4411], ["O", 0.6373, 0.34, 0.6142], ["Ta", 0.7942, 0.7864, 0.826], ["O", 0.9011, 0.7337, 0.712], ["O", 0.0561, 0.484, 0.6323], ["O", 0.4696, 0.7166, 0.7043], ["O", 0.9935, 0.2221, 0.8716], ["O", 0.0455, 0.7661, 0.6372], ["O", 0.1481, 0.0171, 0.6835], ["O", 0.4512, 0.9735, 0.4746], ["Sc", 0.5157, 0.6452, 0.7632], ["Sc", 0.3143, 0.1352, 0.6834], ["O", 0.8939, 0.2237, 0.6268], ["O", 0.3006, 0.0557, 0.7428], ["Sc", 0.5255, 0.8986, 0.8199], ["O", 0.949, 0.4827, 0.4736], ["O", 0.3707, 0.4671, 0.677], ["Ta", 0.4216, 0.1234, 0.9074], ["O", 0.0871, 0.0216, 0.897], ["O", 0.2851, 0.0619, 0.9494], ["O", 0.3983, 0.0341, 0.8502], ["O", 0.6781, 0.8491, 0.7049], ["O", 0.1582, 0.2411, 0.6562], ["Sc", 0.7268, 0.5139, 0.5899], ["O", 0.9195, 0.491, 0.875], ["Sc", 0.6322, 0.6857, 0.6713], ["O", 0.7712, 0.3018, 0.4598], ["O", 0.637, 0.1229, 0.9939], ["Sc", 0.4811, 0.4117, 0.9271]]}, "structure_after_r2scan": {"lattice_angstrom": [[10.88, 0.0, 0.0], [0.0, 10.88, 0.0], [0.0, 0.0, 31.945]], "sites_fractional": [["Si", 0.9701, 0.9833, 0.4288], ["Si", 0.2633, 0.2797, 0.4243], ["Si", 0.0178, 0.54, 0.4239], ["Si", 0.2225, 0.7442, 0.4307], ["Si", 0.5112, 0.023, 0.43], ["Si", 0.7173, 0.2255, 0.424], ["Si", 0.4723, 0.4804, 0.424], ["Si", 0.7633, 0.7797, 0.4255], ["Si", 0.1186, 0.3844, 0.3839], ["Si", 0.3694, 0.1276, 0.3858], ["Si", 0.1181, 0.881, 0.3861], ["Si", 0.368, 0.6342, 0.3868], ["Si", 0.6187, 0.3757, 0.3831], ["Si", 0.8688, 0.1244, 0.3845], ["Si", 0.6168, 0.8825, 0.3852], ["Si", 0.8692, 0.6354, 0.383], ["Si", 0.9974, 0.2507, 0.342], ["Si", 0.2485, 0.9999, 0.3422], ["Si", 0.001, 0.754, 0.3405], ["Si", 0.2498, 0.5047, 0.3413], ["Si", 0.4968, 0.2471, 0.3406], ["Si", 0.7475, 0.9994, 0.3406], ["Si", 0.4981, 0.7506, 0.3422], ["Si", 0.7494, 0.4998, 0.3415], ["Si", 0.125, 0.125, 0.298], ["Si", 0.375, 0.375, 0.298], ["Si", 0.125, 0.625, 0.298], ["Si", 0.375, 0.875, 0.298], ["Si", 0.625, 0.125, 0.298], ["Si", 0.875, 0.375, 0.298], ["Si", 0.625, 0.625, 0.298], ["Si", 0.875, 0.875, 0.298], ["Si", 0.0, 0.0, 0.2554], ["Si", 0.25, 0.25, 0.2554], ["Si", 0.0, 0.5, 0.2554], ["Si", 0.25, 0.75, 0.2554], ["Si", 0.5, 0.0, 0.2554], ["Si", 0.75, 0.25, 0.2554], ["Si", 0.5, 0.5, 0.2554], ["Si", 0.75, 0.75, 0.2554], ["Si", 0.125, 0.375, 0.2129], ["Si", 0.375, 0.125, 0.2129], ["Si", 0.125, 0.875, 0.2129], ["Si", 0.375, 0.625, 0.2129], ["Si", 0.625, 0.375, 0.2129], ["Si", 0.875, 0.125, 0.2129], ["Si", 0.625, 0.875, 0.2129], ["Si", 0.875, 0.625, 0.2129], ["Si", 0.0, 0.25, 0.1703], ["Si", 0.25, 0.0, 0.1703], ["Si", 0.0, 0.75, 0.1703], ["Si", 0.25, 0.5, 0.1703], ["Si", 0.5, 0.25, 0.1703], ["Si", 0.75, 0.0, 0.1703], ["Si", 0.5, 0.75, 0.1703], ["Si", 0.75, 0.5, 0.1703], ["Si", 0.125, 0.125, 0.1277], ["Si", 0.375, 0.375, 0.1277], ["Si", 0.125, 0.625, 0.1277], ["Si", 0.375, 0.875, 0.1277], ["Si", 0.625, 0.125, 0.1277], ["Si", 0.875, 0.375, 0.1277], ["Si", 0.625, 0.625, 0.1277], ["Si", 0.875, 0.875, 0.1277], ["Si", 0.0083, 0.9902, 0.0841], ["Si", 0.2532, 0.2462, 0.0847], ["Si", 0.0046, 0.4958, 0.0838], ["Si", 0.2549, 0.75, 0.0838], ["Si", 0.5049, 0.994, 0.087], ["Si", 0.7507, 0.2476, 0.085], ["Si", 0.5042, 0.497, 0.0828], ["Si", 0.756, 0.742, 0.0835], ["Si", 0.1347, 0.3708, 0.0405], ["Si", 0.3805, 0.1164, 0.0446], ["Si", 0.1362, 0.8716, 0.0366], ["Si", 0.3819, 0.6279, 0.0404], ["Si", 0.6332, 0.3741, 0.0387], ["Si", 0.8769, 0.1133, 0.0456], ["Si", 0.6279, 0.8703, 0.0441], ["Si", 0.8757, 0.6105, 0.038], ["Si", 0.9865, 0.2504, 0.0055], ["Si", 0.291, 0.983, 0.9955], ["Si", 0.0299, 0.7129, 0.9996], ["Si", 0.2538, 0.5084, 0.9974], ["Si", 0.5289, 0.2129, 0.0039], ["Si", 0.7371, 0.0086, 0.0021], ["Si", 0.4926, 0.7708, 0.9978], ["Si", 0.785, 0.4581, 0.9883], ["O", 0.9729, 0.2073, 0.7079], ["O", 0.8799, 0.3737, 0.7737], ["Sc", 0.8459, 0.5487, 0.7481], ["Ta", 0.3116, 0.6221, 0.6835], ["O", 0.5596, 0.8053, 0.6315], ["O", 0.1055, 0.0195, 0.6059], ["Sc", 0.2059, 0.8471, 0.6281], ["O", 0.5283, 0.5279, 0.4681], ["O", 0.3506, 0.5407, 0.7396], ["O", 0.1146, 0.6407, 0.8924], ["O", 0.4476, 0.2425, 0.7138], ["O", 0.6967, 0.4716, 0.5223], ["Sc", 0.0548, 0.8159, 0.9021], ["Ta", 0.1243, 0.1655, 0.914], ["O", 0.8666, 0.6208, 0.8058], ["O", 0.5094, 0.2456, 0.8794], ["O", 0.4768, 0.9521, 0.5632], ["O", 0.1645, 0.2626, 0.5665], ["Ta", 0.6039, 0.6377, 0.5078], ["O", 0.0551, 0.1696, 0.9687], ["Ta", 0.7485, 0.5005, 0.8934], ["O", 0.7578, 0.6685, 0.8817], ["O", 0.4956, 0.0085, 0.6858], ["O", 0.6791, 0.5745, 0.7272], ["Ta", 0.84, 0.2147, 0.7491], ["O", 0.8677, 0.868, 0.7804], ["Ta", 0.4754, 0.394, 0.6211], ["O", 0.1617, 0.5271, 0.5503], ["O", 0.2721, 0.791, 0.692], ["O", 0.6818, 0.8839, 0.8576], ["Ta", 0.7437, 0.2045, 0.6346], ["O", 0.9162, 0.9672, 0.6754], ["Sc", 0.9163, 0.3243, 0.834], ["Ta", 0.0375, 0.5157, 0.9211], ["O", 0.202, 0.2351, 0.4673], ["O", 0.646, 0.7359, 0.7979], ["O", 0.6169, 0.1262, 0.4419], ["O", 0.7199, 0.2329, 0.6912], ["Ta", 0.0425, 0.083, 0.6569], ["O", 0.309, 0.6586, 0.625], ["O", 0.8677, 0.5338, 0.9453], ["Ta", 0.8387, 0.8849, 0.7211], ["O", 0.938, 0.4701, 0.7005], ["O", 0.5033, 0.443, 0.7859], ["O", 0.7494, 0.3543, 0.8542], ["O", 0.1221, 0.5886, 0.9794], ["Sc", 0.4137, 0.8673, 0.7261], ["Ta", 0.3548, 0.8989, 0.5195], ["O", 0.6733, 0.4434, 0.9476], ["O", 0.1137, 0.3667, 0.922], ["O", 0.8806, 0.3391, 0.9844], ["O", 0.3733, 0.2485, 0.7972], ["O", 0.4217, 0.7816, 0.7806], ["O", 0.6994, 0.7249, 0.4692], ["O", 0.6729, 0.6712, 0.5601], ["O", 0.5927, 0.5262, 0.6341], ["O", 0.9108, 0.1509, 0.7985], ["Sc", 0.5811, 0.3286, 0.8269], ["O", 0.1493, 0.5599, 0.69], ["O", 0.2637, 0.8111, 0.4747], ["O", 0.5316, 0.9898, 0.9202], ["O", 0.6699, 0.2385, 0.7742], ["Ta", 0.9784, 0.617, 0.6637], ["O", 0.2627, 0.812, 0.564], ["O", 0.2716, 0.1991, 0.8866], ["O", 0.4505, 0.714, 0.5222], ["O", 0.977, 0.2936, 0.5238], ["Ta", 0.3738, 0.3664, 0.7473], ["Ta", 0.518, 0.9599, 0.6212], ["O", 0.3425, 0.4704, 0.9582], ["O", 0.868, 0.8767, 0.4411], ["O", 0.4671, 0.2353, 0.9561], ["Ta", 0.85, 0.4008, 0.503], ["O", 0.8215, 0.6156, 0.6376], ["O", 0.7752, 0.9442, 0.9583], ["O", 0.3818, 0.8677, 0.9846], ["O", 0.7694, 0.0473, 0.7365], ["O", 0.5133, 0.0129, 0.7773], ["O", 0.8978, 0.4708, 0.5608], ["O", 0.2602, 0.0436, 0.5315], ["O", 0.6678, 0.0568, 0.6205], ["O", 0.5667, 0.7348, 0.9554], ["O", 0.4181, 0.2242, 0.6189], ["O", 0.576, 0.4843, 0.8769], ["O", 0.019, 0.0409, 0.472], ["Sc", 0.1091, 0.1526, 0.5081], ["O", 0.9383, 0.8556, 0.8571], ["Sc", 0.0031, 0.0296, 0.8375], ["O", 0.122, 0.6345, 0.4423], ["O", 0.9862, 0.7685, 0.9548], ["Sc", 0.2663, 0.1314, 0.5908], ["Sc", 0.6642, 0.8553, 0.9209], ["O", 0.2104, 0.3319, 0.7378], ["Ta", 0.0645, 0.4066, 0.5713], ["O", 0.1669, 0.0542, 0.8124], ["Sc", 0.0898, 0.3647, 0.6898], ["Sc", 0.3136, 0.6304, 0.5631], ["Ta", 0.3301, 0.0814, 0.7994], ["Sc", 0.5885, 0.1185, 0.7315], ["O", 0.3387, 0.9915, 0.6299], ["O", 0.4147, 0.4675, 0.5748], ["O", 0.3702, 0.3781, 0.4372], ["O", 0.6612, 0.3282, 0.6048], ["Ta", 0.8003, 0.7663, 0.8262], ["O", 0.9194, 0.7137, 0.7112], ["O", 0.0487, 0.4486, 0.6282], ["O", 0.4802, 0.6937, 0.7027], ["O", 0.0026, 0.197, 0.8718], ["O", 0.0597, 0.7386, 0.6344], ["O", 0.1602, 0.9963, 0.6849], ["O", 0.4578, 0.966, 0.4738], ["Sc", 0.5256, 0.6226, 0.7622], ["Sc", 0.3198, 0.1108, 0.6844], ["O", 0.9083, 0.1963, 0.6234], ["O", 0.3105, 0.0305, 0.7433], ["Sc", 0.5324, 0.8799, 0.8192], ["O", 0.9386, 0.4985, 0.4668], ["O", 0.3784, 0.4447, 0.6671], ["Ta", 0.4256, 0.1135, 0.9073], ["O", 0.0975, 0.9977, 0.896], ["O", 0.2819, 0.0589, 0.9494], ["O", 0.4038, 0.0124, 0.8501], ["O", 0.6925, 0.8285, 0.7047], ["O", 0.1741, 0.215, 0.6556], ["Sc", 0.7332, 0.5263, 0.5889], ["O", 0.9315, 0.4702, 0.8747], ["Sc", 0.6443, 0.6677, 0.6715], ["O", 0.7796, 0.2867, 0.4664], ["O", 0.6404, 0.1202, 0.9917], ["Sc", 0.4892, 0.4039, 0.9268]]}, "definitions": "The barrier for holes is the channel's valence edge less the insulator's, and that for electrons is the insulator's conduction edge less the channel's. By our own rule, the glass's valence edge passes over one filled level for every 20 anions, which in oxides usually puts it 0.2 to 0.7 eV under the highest, and with nitrogen can put it further. Its conduction edge passes over up to as many empty levels that are spread over fewer than ten atoms.", "run_times": ["r²SCAN and HSE06 on the channel's crystal in our DFT code (8 atoms): 26 s on 16 vCPUs (Intel Xeon).", "melt, quench and vibrations of the glass with PET-MAD, 6 runs (102 atoms): 1,487 to 1,581 s each on 4 vCPUs (AMD EPYC).", "r²SCAN relaxation of the glass in our DFT code, 6 runs (102 atoms): 207 to 460 s each on 16 vCPUs (AMD EPYC).", "levels of the glass in our DFT code, once with HSE06 and twice with dielectric-dependent PBE0, 6 runs (102 atoms): 228 to 411 s each on 16 vCPUs (AMD EPYC).", "melt and quench of the insulator on the channel with PET-MAD, 10 runs (218 atoms): 449 to 1,263 s each on 16 vCPUs (AMD EPYC, Intel Xeon).", "r²SCAN relaxation of the stack in our DFT code, 10 runs (218 atoms): 136 to 573 s each on 16 vCPUs (AMD EPYC, Intel Xeon)."]}